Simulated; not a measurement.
{"formula": "Ag2CdSiTeS3", "space_group": "Cm", "property": "lattice thermal conductivity", "of": {"temperature_K": 300}, "method": {"name": "the phonons' Boltzmann equation with three-phonon, four-phonon and isotope scattering, and wave-like tunnelling between branches, on forces from r²SCAN", "program": "The DFT code, phono3py 4.13 and FourPhonon 1.3, with our own scripts for the force constants", "known_error": "In our test of r²SCAN near 300 K on 7 crystals with such strongly damped phonons, it was typically a factor of 1.4 from the measured value, and mostly too low."}, "notes": ["Te and S are ordered here on sites with like surroundings, over which a real sample may mix them at random. The conductivity is the ordered model's. Scattering by disorder is left out, so the disordered alloy's may be several times lower, above all where it mixes unlike masses.", "The conductivity is a mean over directions, for the perfect lattice as it is at 0 K, whether or not that survives to this temperature.", "The force constants were fitted to the forces in 178 randomly displaced supercells, with Born charges found by perturbation theory with r²SCAN.", "The strongest bonds set the cubic forces' share, which says little of a loosely held atom.", "The carriers' medians are weighted by the heat that each mode carries, and that of the free path needn't be the product of the other two. These medians follow whichever modes still carry the heat, so more scattering can raise them.", "Branches are counted from the lowest at each wavevector.", "The phonons' mesh has 1,458 wavevectors, and a listed mode's share of the heat is that of all its equivalent wavevectors together. The modes nearest Γ also stand for the longer waves that the mesh misses, so their shares, and those of the lowest frequencies, depend on the mesh. The four-phonon rates are sampled at random, so the lifetime and share of a mode that is scattered mostly that way can be far off.", "Tunnelling between branches is in the conductivity, and is left out of the shares of the heat and of the medians.", "The grains' walls are taken to scatter every phonon. The values by axis within one grain have the bulk crystal's tunnelling.", "An element's sites are numbered in the order in which the structure lists them.", "Wavevectors q are in the reciprocal axes of the conventional cell.", "The values leave out spin–orbit coupling.", "The remaining notes are on the crystal's structure and ground state.", "r²SCAN puts Cu's and Ag's filled d levels too high, so such a compound's gap is typically 0.6 to 1.1 eV too narrow, and can close."], "caution": "Some of these results are doubtful; see the notes after them.", "structure": {"cell": {"a": 8.236, "b": 7.94, "c": 7.135, "beta": 123.92}, "sites": [["Ag", "4b", 0, 0.2085, 0], ["Cd", "2a", 0.4714, 0, 0.4702], ["Si", "2a", 0.9532, 0, 0.4617], ["Te", "2a", 0.3198, 0, 0.7367], ["S", "2a", 0.8454, 0, 0.6725], ["S", "4b", 0.3625, 0.2832, 0.2453]], "relaxed_in": "r²SCAN", "starting_structure": "a calculated one from the Open Quantum Materials Database"}, "values": {"conductivity_W_per_m_K": 0.59, "conductivity_by_axis_W_per_m_K": {"a": 0.64, "b": 0.61, "c": 0.58}, "principal_conductivities_W_per_m_K": [0.54, 0.61, 0.64], "isotopically_pure_conductivity_W_per_m_K": 0.6, "conductivity_in_100_nm_grains_W_per_m_K": 0.47, "conductivity_by_axis_within_one_100_nm_grain_W_per_m_K": {"a": 0.52, "b": 0.48, "c": 0.45}, "frequency_below_which_heat_is_carried_in_100_nm_grains_cm-1": {"50%": 26, "90%": 94}, "percent_of_heat_by_the_lowest_three_branches_in_100_nm_grains": 66, "lattice_thermal_diffusivity_mm2_per_s": 0.38, "isochoric_heat_capacity_MJ_per_m3_K": 1.56, "heat_carriers": {"median_free_path_nm": 22, "median_speed_km_per_s": 1.5, "median_lifetime_ps": 13, "percent_of_heat_capacity_that_carries_half_the_heat": 0.36}, "frequency_below_which_heat_is_carried_cm-1": {"50%": 22, "90%": 82}, "percent_of_heat_by_frequency_cm-1": {"0 to 20": 42, "20 to 40": 32, "40 to 60": 9, "60 to 80": 7, "80 to 100": 3, "100 to 120": 0, "120 to 140": 0, "140 to 160": 2, "over 160": 5}, "percent_of_heat_by_branch": {"1": 28, "2": 32, "3": 15, "4": 2, "5": 4, "6": 3, "7 to 24": 17}, "modes_that_carry_the_most_heat": [{"branch": 1, "at": "q = (0, 1/9, 0)", "equivalent_wavevectors": 2, "frequency_cm-1": 6, "speed_km_per_s": 1.4, "lifetime_ps": 220, "percent_of_heat": 4.0}, {"branch": 1, "at": "q = (1/9, 1/9, 0)", "equivalent_wavevectors": 4, "frequency_cm-1": 11, "speed_km_per_s": 1.8, "lifetime_ps": 53, "percent_of_heat": 3.1}, {"branch": 1, "at": "q = (1/9, 0, −1/9)", "equivalent_wavevectors": 2, "frequency_cm-1": 9, "speed_km_per_s": 1.8, "lifetime_ps": 81, "percent_of_heat": 2.9}, {"branch": 2, "at": "q = (1/9, 0, 0)", "equivalent_wavevectors": 2, "frequency_cm-1": 9, "speed_km_per_s": 1.6, "lifetime_ps": 93, "percent_of_heat": 2.6}, {"branch": 3, "at": "q = (1/9, 0, −1/9)", "equivalent_wavevectors": 2, "frequency_cm-1": 22, "speed_km_per_s": 3.6, "lifetime_ps": 17, "percent_of_heat": 2.5}, {"branch": 1, "at": "q = (1/9, 0, 0)", "equivalent_wavevectors": 2, "frequency_cm-1": 8, "speed_km_per_s": 1.5, "lifetime_ps": 87, "percent_of_heat": 2.3}, {"branch": 3, "at": "q = (1/9, 0, 0)", "equivalent_wavevectors": 2, "frequency_cm-1": 23, "speed_km_per_s": 3.9, "lifetime_ps": 13, "percent_of_heat": 2.3}, {"branch": 2, "at": "q = (0, 1/9, 0)", "equivalent_wavevectors": 2, "frequency_cm-1": 11, "speed_km_per_s": 2.4, "lifetime_ps": 40, "percent_of_heat": 2.2}], "heat_capacity_weighted_anharmonic_linewidth_percent_of_frequency": 6.0, "that_linewidth_without_four_phonon_scattering_percent": 3.9, "cubic_forces_at_classical_thermal_displacements_percent_of_harmonic": 22, "four_phonon_percent_of_heat_carrying_phonons_scattering": 31, "tunnelling_percent_of_conductivity": 18}, "ground_state": {"method": "r²SCAN", "program": "dft", "energy_above_hull_meV_per_atom": 72, "magnetic_order": "none"}, "notes_on_the_results": {"notes": ["The direction of the lowest principal value lies 8° from the normal to a and b.", "The conductivity would be 47% higher without four-phonon scattering, and unchanged in the relaxation-time approximation.", "Our own correction for the longest sound waves, which phono3py's mesh samples poorly, gives 13% of the conductivity.", "Tunnelling isn't calculated again for the mean values without four-phonon scattering, with one isotope of each element and in grains, but is held at 0.11 W/(m K).", "By the fitted force constants, the lowest optical mode at Γ is 36 cm⁻¹, moving the atoms mostly along b, with 48% of its kinetic energy on Cd, 34% on Ag and 11% on S (11% on S2); and the lowest mode of the waves that double the cell, at q = (1/2, 1/2, 1/2), is 22 cm⁻¹, with 62% of its kinetic energy on Ag, 17% on Te and 12% on Cd. Under 40 cm⁻¹ the fit can be off by tens of cm⁻¹, and can hide a weak instability.", "At 300 K its phonons are strongly damped. Heat then also shifts their frequencies, which is left out, and can change the value by a third or more.", "A separate calculation of its harmonic spectrum, by frozen waves, found no imaginary mode at its own wavevectors."]}, "run_times": {"this_property": ["Drawing of randomly displaced supercells: 1 s on 4 vCPUs (Intel Xeon).", "r²SCAN single point, 96 runs: from 10 s (40 atoms, 9 k-points) to 22 s (24 atoms, 32 k-points) on 16 vCPUs (AMD EPYC), summing to 20 min.", "r²SCAN single point, 86 runs: from 15 s (24 atoms, 9 k-points) to 48 s (40 atoms, 6 k-points) on 4 vCPUs (AMD EPYC), summing to 34 min.", "r²SCAN DFPT permittivity and Born charges with their ground state (8 atoms, 128 k-points, 432-point k-mesh for the density and further k-points of its own for the field's response): 2.6 min on 16 vCPUs (Intel Xeon).", "phono3py and FourPhonon, phonon Boltzmann transport with three-phonon scattering and randomly sampled four-phonon processes, after a fit of force constants to given forces (8 atoms, 1,458 three-phonon q-points): 12 min on 16 vCPUs (AMD EPYC).", "Together these used 12 vCPU-hours."]}}